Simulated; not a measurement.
{"formula": "FeCO3", "space_group": "R-3c", "property": "the electronic and static permittivities, Born charges and optical vibrations at Γ", "method": {"name": "the dielectric response, starting from the crystal as relaxed in r²SCAN+D4", "program": "our DFT code", "run_in": "r²SCAN+D4, with HSE06's ε∞", "as_run": ["Our DFT code calculated the vibrations at Γ and the Born charges in r²SCAN+D4, from the forces and the Berry phases with atoms moved, for the relaxed crystal, in its magnetic order and averaged over that order's domains. Perturbation theory here doesn't take that functional with spin, so the electronic permittivity is HSE06's, on the same structure. In our tests HSE06's electronic permittivity was 5% below the measured one in MnO, and 7 to 25% below PBEsol+U's in four oxides."], "by_quantity": ["birefringence: HSE06, on the structure from r²SCAN+D4, of the electrons alone, at long wavelengths; in size", "electronic permittivity: HSE06, on the structure from r²SCAN+D4", "refractive index: HSE06, on the structure from r²SCAN+D4, of the electrons alone, at long wavelengths"], "in_general": "Perturbation theory gives the electronic permittivity and, except in most magnets, the Born charges. Where it can't take the ground state's functional, another stands in. Harmonic vibrations give the ions' part. Against measurements, r²SCAN's electronic permittivity was typically 5% off (HSE06's 2%), at worst 31% high or 66% low, and the top frequency 3%. Across 120 crystals, r²SCAN's static permittivity was typically 4% off below 20, and 21% above. Our DFT code gives the electrons' response and force constants. A repeat uses VASP. Our own scripts take slopes where runs give only forces or Berry phases, impose symmetry and sum rules, find the modes, and apply Gonze and Lee's formulas."}, "notes": ["Our DFT code calculated the vibrations at Γ and the Born charges in r²SCAN+D4, from the forces and the Berry phases with atoms moved, for the relaxed crystal, in its magnetic order and averaged over that order's domains. Perturbation theory here doesn't take that functional with spin, so the electronic permittivity is HSE06's, on the same structure. In our tests HSE06's electronic permittivity was 5% below the measured one in MnO, and 7 to 25% below PBEsol+U's in four oxides."], "values": {"electronic_permittivity": "3.24 (in HSE06, on the structure from r²SCAN+D4)", "static_permittivity": 7.8, "refractive_index": "1.8 (in HSE06, on the structure from r²SCAN+D4)", "birefringence": "0.226 (in HSE06, on the structure from r²SCAN+D4)", "lowest_optical_vibration_at_Γ_in_cm⁻¹": "184 (in r²SCAN+D4)", "highest_vibration_at_Γ_without_the_longitudinal_shift_in_cm⁻¹": "1398 (in r²SCAN+D4)", "highest_vibration_at_Γ_with_the_longitudinal_shift_in_cm⁻¹": 1576}, "structure": {"cell": {"a": 4.669, "c": 15.184}, "sites": [["Fe", "6b", 0, 0, 0], ["C", "6a", 0, 0, 0.25], ["O", "18e", 0.2753, 0, 0.25]], "relaxed_in": "r²SCAN+D4", "starting_structure": "a measured one from the Crystallography Open Database"}, "notes_on_the_results": {"notes": ["Electronic permittivity ε∞, with the ions held: 3.51 in the plane of a and b and 2.71 along c, with a mean of 3.24. Well below the gap and above the vibrations, the mean gives a refractive index of 1.800, and the birefringence is 0.226, with the lower index for a field along c.", "Born charges in e, as means over directions: Fe +2.47, C +2.48 (principal values +0.35, +3.55 and +3.55), O −1.65 (principal values −2.74, −1.46 and −0.75).", "Static permittivity, with the ions free and the cell held: 8.52 in the plane of a and b and 6.42 along c, with a mean of 7.82. Of the 4.58 that the ions add to the mean, 1.38 comes from the vibration at 313 cm⁻¹ (kinetic energy 64% O and 30% Fe), 0.93 from that at 189 cm⁻¹ (59% O and 36% Fe) and 0.91 from that at 218 cm⁻¹ (66% Fe and 34% O). The lowest vibration that adds 0.1 or more is at 184 cm⁻¹ (55% Fe and 43% O), and adds 0.41. The polar vibrations' mean frequency, weighted by what each adds and taken over inverse squares, is 248 cm⁻¹.", "Optical vibrations at Γ, without the longitudinal shift, run from 184 to 1398 cm⁻¹, and number 27. The lowest one's kinetic energy is 55% Fe and 43% O, and the highest one's 74% C and 26% O. With the field that a long polar wave brings, the highest frequency in any direction is 1576 cm⁻¹.", "For comparison, the crystal was relaxed again and calculated wholly in PBEsol, with a U of 3.5 eV on Fe, without dispersion forces. Its volume there is 1.6% larger. That gives a mean electronic permittivity of 3.62 and a static one of 8.37, with the lowest vibration at 178 cm⁻¹."]}, "run_times": {"this_calculation": ["Our DFT code, r²SCAN+D4 finite-difference Γ-point phonons with their ground state (10 atoms, 245 k-points, spin-polarised): 20 min on 16 vCPUs (Intel Xeon).", "Our DFT code, r²SCAN+D4 single point with Berry-phase polarisation, with its SCF unconverged (10 atoms, 448 k-points, spin-polarised): 3.7 min on 16 vCPUs (Intel Xeon).", "Our DFT code, r²SCAN+D4 single point with Berry-phase polarisation, 16 runs (10 atoms, 448 k-points, spin-polarised): 98 s to 12 min each on 16 vCPUs, summing to 92 min.", "Our DFT code, HSE06 single point (10 atoms, 100 k-points, spin-polarised): 9.0 min on 16 vCPUs (Intel Xeon).", "Our DFT code, HSE06 DFPT permittivity and Born charges with their ground state (10 atoms, 100 k-points, spin-polarised): 12 min on 16 vCPUs (AMD EPYC).", "Our DFT code, PBEsol+U single point, 4 runs (20 atoms, spin-polarised): from 8 s (36 k-points, light settings) to 33 s (48 k-points) on 4 vCPUs (AMD EPYC), summing to 68 s.", "Our DFT code, PBEsol+U single point, 2 runs (spin-polarised): 14 s (10 atoms, 400 k-points) and 34 s (20 atoms, 200 k-points) on 16 vCPUs (AMD EPYC).", "Our DFT code, PBEsol+U search for the lowest filling of the orbitals, 2 runs (20 atoms, 12 k-points, spin-polarised, light settings): 6 to 22 s each on 4 vCPUs (AMD EPYC).", "Our DFT code, PBEsol+U relaxation (20 atoms, 48 k-points, spin-polarised, 13 steps): 99 s on 16 vCPUs (AMD EPYC).", "Our DFT code, PBEsol+U single point with band energies, 3 runs (10 atoms, 400 k-points, spin-polarised): from 10 s (bands at 17 k-points) to 23 s (bands at 327 k-points) on 16 vCPUs, summing to 46 s.", "Our DFT code, PBEsol+U DFPT Γ-point phonons, permittivity and Born charges with their ground state (10 atoms, 144 k-points, spin-polarised): 2.3 min on 16 vCPUs (AMD EPYC).", "Together these used 38 vCPU-hours."]}}